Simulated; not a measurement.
{"formula": "HfCuSi", "space_group": "I4/mmm", "property": "relaxed structure and formation energy", "method": {"name": "r²SCAN", "program": "dft", "known_error": "On alloys and other crystals with few anions or none in our tests, it missed measured formation enthalpies by 0.05 eV per atom and volumes by 1.5% on average. Its competing phases and elements may have used any of our builds. Put on one zero, their energies agreed within 0.13 meV per atom in nine of ten, but about one magnetic run in fifty ended in another state."}, "notes": ["A learned potential took the relaxation's first steps, and DFT finished it. No distortion of lower symmetry was looked for, except any that an order of spins or orbitals brings, so the crystal may be unstable against one.", "The values with spin–orbit coupling rest on a further run, with no atom moved. All the others leave it out.", "The hull is built from a list of measured and predicted phases of these elements, in the same method. Most of those were relaxed by a learned potential and then loosely by DFT, which in a few left the potential's cell as it was.", "In our tests the cohesive energies of 22 transition metals missed by 0.4 eV per atom on average, and a compound carries its elements' errors in proportion.", "The states at the Fermi level are averaged over about 0.1 eV.", "The formation energy is relative to hcp Hf, fcc Cu and diamond Si."], "structure": {"cell": {"a": 3.706, "c": 13.211}, "sites": [["Hf", "4e", 0, 0, 0.1719], ["Cu", "4c", 0, 0.5, 0], ["Si", "4e", 0, 0, 0.3781]], "relaxed_in": "r²SCAN", "before_relaxation": {"source": "a guess, made by putting other elements into another crystal's structure, and relaxing or resizing it with learned potentials", "space_group": "I4/mmm", "cell": {"a": 3.705, "c": 13.203}, "sites": [["Hf", "4e", 0, 0, 0.1723], ["Cu", "4c", 0, 0.5, 0], ["Si", "4e", 0, 0, 0.3782]]}}, "values": {"formation_energy_eV_per_atom": -0.64, "energy_above_hull_meV_per_atom": 0, "cohesive_energy_eV_per_atom": 5.62, "band_gap_eV": 0.0, "states_at_fermi_level_per_eV_per_atom": 0.28, "unenhanced_sommerfeld_coefficient_mJ_per_K2_per_mol_of_atoms": 0.66, "density_g_per_cm3": 9.89, "volume_Å3_per_atom": 15.12, "magnetic_order": "none", "formation_energy_with_spin_orbit_eV_per_atom": -0.64, "band_gap_with_spin_orbit_eV": 0.0, "states_at_fermi_level_with_spin_orbit_per_eV_per_atom": 0.28, "dimensions_of_bonding": 3, "is_polar": false, "nearest_neighbours_Å": {"Cu–Si": 2.46, "Hf–Si": 2.7}, "neighbours": {"Hf": "5 Si (4 at 2.70 and 1 at 2.72 Å), 4 Cu at 2.93 Å and 4 Hf at 3.34 Å", "Cu": "4 Si at 2.46 Å, 4 Cu at 2.62 Å and 4 Hf at 2.93 Å [cuboctahedron]", "Si": "4 Cu at 2.46 Å and 5 Hf (4 at 2.70 and 1 at 2.72 Å)"}, "shortest_distances_of_other_pairs_Å": {"Si–Si": 3.22}, "lowest_mixture_of_other_formulas": [{"formula": "Hf2CuSi2", "space_group": "C2/m", "share_of_atoms": 0.833, "formation_energy_eV_per_atom": -0.723, "structure_is_from": "Alexandria"}, {"formula": "Cu", "share_of_atoms": 0.167}], "energy_above_that_mixture_meV_per_atom": -38}, "notes_on_the_results": {"notes": ["Another structure of this formula, one from the Materials Project in space group Pnma, lies 1 meV per atom above the crystal, which counts as a tie, and has nearly the same volume.", "The relaxed crystal is itself among the listed phases, one built by analogy with a form of HfCuGe.", "No lower state came from starting with parallel spins."]}, "run_times": {"relaxation_and_ground_state": ["The learned potential PET-MAD, first guess at the structure, which DFT may not use (6 atoms): 30 s on 4 vCPUs (AMD EPYC).", "r²SCAN single point, 5 runs (6 atoms): from 9 s (400 k-points, light settings) to 17 s (1,125 k-points) on 4 vCPUs (Intel Xeon), summing to 65 s.", "r²SCAN relaxation (6 atoms, 400 k-points, 4 steps): 15 s on 4 vCPUs (Intel Xeon).", "r²SCAN single point with band energies (6 atoms, 512 k-points, bands at 223 k-points): 27 s on 4 vCPUs (Intel Xeon).", "r²SCAN single point with density of states (6 atoms, 243 k-points, 1,944-point k-mesh for the density of states): 16 s on 4 vCPUs (Intel Xeon).", "r²SCAN+SOC single point with density of states (6 atoms, 243 k-points, 1,944-point k-mesh for the density of states): 13 s on 16 vCPUs (AMD EPYC).", "Together these used 14 vCPU-minutes."]}}